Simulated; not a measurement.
{"formula": "LaYMgZn", "space_group": "P4mm", "property": "optical response and colour of a metal", "method": {"name": "r²SCAN", "program": "dft", "known_error": "In our tests on 21 metals, its reflectance near 633 nm missed the measured one by 4 percentage points in the median, but by 19 to 28 in copper, TiN and AuAl₂, and in an earlier test by 38 in VN."}, "notes": ["The spectrum is that of independent particles, without local fields or spin–orbit coupling. The free electrons' damping isn't calculated, but taken as 0.1 eV. The transitions between bands are smeared by 0.1 eV, and their lifetimes, which would smooth peaks and dips, are left out.", "A reflectance is a flat surface's at normal incidence, and the colour is that of its mirror reflection in daylight. They and ε are means over polarisations. The film is free-standing and has that mean ε, and the sunlight is AM1.5G. The sphere is far smaller than the wavelength, and a value for a range is a mean over photon energy. The dip is the lowest clear local minimum from 390 to 750 nm, and its place is only rough.", "These are the figures of the magnetic order that is given, and can change much with that order. The plasma energy and colour can be far off if the moments are false. r²SCAN misplaces the f levels of La, so the transitions from or to them are unreliable.", "The lowest plasmon is taken as the first energy at which ε₁ rises through zero with an ε₂ under 2, or under 5 if that zero is sharp. The strongest peak of energy loss can lie far higher. Over 8 eV ε₁ often grazes zero, so the plasmon can be many eV wide, and another zero could have counted. Its energy hasn't been tested against measurement."], "caution": "The crystal's structure or ground state is in some doubt; see the notes after the results.", "structure": {"cell": {"a": 3.683, "c": 7.965}, "sites": [["La", "1a", 0, 0, 0], ["Y", "1a", 0, 0, 0.4452], ["Mg", "1b", 0.5, 0.5, 0.7045], ["Zn", "1b", 0.5, 0.5, 0.2497]], "relaxed_in": "r²SCAN", "starting_structure": "a calculated one from the Alexandria database"}, "values": {"unscreened_plasma_energy_of_free_electrons_eV": 2.77, "least_unscreened_plasma_energy_over_polarisations_eV": 2.55, "polarisation_of_plasmon_and_onset": "along c", "lowest_plasmon_eV": 11.32, "interband_onset_eV": null, "reflectance_percent": {"450 nm": 59, "550 nm": 57, "633 nm": 61, "650 nm": 61}, "permittivity_at_633_nm": {"ε1": -6.6, "ε2": 20}, "dip_in_reflectance": {"wavelength_nm": 480, "reflectance_percent": 55}, "interband_ε2": {"0.5 eV": 70, "0.75 eV": 45, "1 eV": 37, "1.25 eV": 32, "1.5 eV": 26, "2 eV": 18, "3 eV": 9.3, "5 eV": 5.1}, "plasmonic_quality_−ε1/ε2_at_633_nm": 0.34, "colour_CIELAB": {"L*": 81, "a*": 2, "b*": 1, "C*": 2}, "sunlight_absorbed_by_an_opaque_piece_percent": 39, "daylight_through_a_10_nm_film_percent": 27, "width_of_hyperbolic_range_eV": 0.0, "absorption_of_a_small_sphere_in_water_um2_per_um3": {"400 to 700 nm": 19, "700 to 1350 nm": 5.2}, "mean_interband_ε2_from_800_to_2500_nm": 39}, "ground_state": {"method": "r²SCAN", "program": "dft", "energy_above_hull_meV_per_atom": 24, "magnetic_order": "ferromagnetic"}, "notes_on_the_results": {"notes": ["The free electrons' plasma energy is 2.77 eV (2.5 across c and 3.2 along c). The plasmon is given for light polarised along c, where the crystal conducts best. That polarisation's ε₁ first rises through zero at 0.87 eV, but with an ε₂ of 33 that is too damped to count as a plasmon. The lowest zero that is sharp, or has little loss, is the plasmon at 11.32 eV.", "For light polarised along c, the ε₂ of the transitions between bands is already over 1 at 0.3 eV, the lowest energy that is looked at, so no onset is given. A clear window, in which it stays under 1 just above the plasmon, is looked for only where the plasmon lies under 5 eV.", "The absorption of a small sphere of it in water has no strong, clear peak between 0.5 and 5 eV, but rises to 89 μm² per μm³ by 5 eV. The sphere's plasmon needs ε₁ near −3.5 and a small ε₂.", "From 0.3 eV, the lowest energy that is looked at, to 0.54 eV, ε₁ is negative for one polarisation and positive for another, and that is the widest of several such stretches. But to count as hyperbolic it has to be larger in size than ε₂ in both, and no such range is 0.05 eV wide. Within that stretch it comes nearest at 0.34 eV, where ε is 12 + 103i across c and −43 + 118i along c.", "The remaining notes are on the crystal's structure and ground state.", "DFT often gives a metal weak moments that the real one lacks, so this one's may not be real."]}, "run_times": {"this_property": ["r²SCAN single point with independent-particle optics (4 atoms, 1,960 k-points, 980-point k-mesh for the optics, 71 bands, k·p interpolation between the k-points, spin-polarised): 2.2 min on 4 vCPUs (AMD EPYC)."]}}